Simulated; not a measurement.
{"formula": "SrGeO4H2", "space_group": "I-42d", "property": "Seebeck coefficient against doping and temperature", "of": {"carriers": "electrons"}, "method": {"name": "Boltzmann equation at a constant relaxation time, on r²SCAN's bands with spin–orbit coupling", "program": "The DFT code and BoltzTraP2 26.3.1", "known_error": "In our only tests with gaps over 1 eV in r²SCAN, on three oxides and TiCoSb, whose gaps reach 2.2 eV, it fell short of all 14 measured coefficients, typically by a third."}, "notes": ["BoltzTraP2 interpolated the bands from 89 k-points that symmetry leaves distinct, and misses further points near the edges by about 2 meV.", "Each mass is that of one parabolic band with as many electrons and the same conductivity or Seebeck coefficient.", "The values without an axis are for grains of all orientations side by side.", "While one sign of carrier conducts, the coefficient depends on how the relaxation time changes with energy, and not on its length. The second set of values has scattering in proportion to the density of states, which in doped crystals missed measurements by more, nearly always falling short, and sometimes had the wrong sign.", "The highest power factor is sought among the dopings of 10¹⁷ to 10²¹ per cm³ that give the coefficient the carriers' own sign, and leave the Fermi level within 0.5 eV of the gap.", "Doping only moves the Fermi level in the static crystal's bands, which is crude at 10²¹ per cm³. Phonon drag and polarons are left out, and whether the crystal can be so doped or so heated isn't calculated.", "The remaining notes are on the crystal's structure and ground state.", "A real form can lie above another if it is made at high pressure or temperature. DFT can also misrank two forms, as r²SCAN puts rutile above anatase, and hcp Co above bcc.", "The gap in r²SCAN is typically 20 to 30% too narrow, by our tests."], "caution": "Some of these results are doubtful; see the notes after them.", "structure": {"cell": {"a": 7.329, "c": 6.723}, "sites": [["Sr", "4a", 0, 0, 0], ["Ge", "4b", 0, 0, 0.5], ["O", "16e", 0.0871, 0.172, 0.3438], ["H", "8d", 0.6747, 0.25, 0.125]], "relaxed_in": "r²SCAN", "starting_structure": "a calculated one from the Materials Project"}, "values": {"net_doping_per_cm3": [1e+18, 1e+19, 1e+20, 1e+21], "seebeck_coefficient_microvolt_per_K": {"300 K": [-385, -196, -60, null], "600 K": [-475, -280, -111, null], "900 K": [-529, -332, -151, null]}, "seebeck_coefficient_with_scattering_by_density_of_states_microvolt_per_K": {"300 K": [-336, -154, -37, null], "600 K": [-426, -233, -76, null], "900 K": [-478, -283, -108, null]}, "seebeck_coefficient_by_axis_microvolt_per_K": {"a": {"300 K": [-385, -196, -60, null], "600 K": [-475, -280, -111, null], "900 K": [-529, -332, -152, null]}, "c": {"300 K": [-385, -196, -60, null], "600 K": [-475, -280, -111, null], "900 K": [-528, -332, -151, null]}}, "conductivity_over_relaxation_time_1e18_per_ohm_m_s": {"300 K": [0.064, 0.64, 6.1, null], "600 K": [0.062, 0.62, 6.0, null], "900 K": [0.061, 0.6, 5.8, null]}, "conductivity_over_relaxation_time_by_axis_1e18_per_ohm_m_s": {"a": {"300 K": [0.066, 0.65, 6.2, null], "600 K": [0.064, 0.64, 6.1, null], "900 K": [0.062, 0.62, 6.0, null]}, "c": {"300 K": [0.062, 0.61, 5.8, null], "600 K": [0.06, 0.6, 5.7, null], "900 K": [0.058, 0.58, 5.6, null]}}, "fermi_level_above_the_conduction_band_bottom_eV": {"300 K": [-0.05, 0.02, 0.17, null], "600 K": [-0.15, -0.03, 0.16, null], "900 K": [-0.28, -0.1, 0.14, null]}, "conductivity_mass_in_electron_masses": {"300 K": [0.44, 0.44, 0.46, null], "600 K": [0.45, 0.45, 0.47, null], "900 K": [0.46, 0.47, 0.48, null]}, "seebeck_mass_in_electron_masses": {"300 K": [0.43, 0.43, 0.44, null], "600 K": [0.43, 0.43, 0.44, null], "900 K": [0.44, 0.44, 0.44, null]}, "highest_power_factor_over_relaxation_time_1e10_W_per_m_K2_s": {"300 K": 2.7, "600 K": 7.5, "900 K": 13}, "doping_at_that_power_factor_per_cm3": {"300 K": 3e+19, "600 K": 7e+19, "900 K": 1e+20}, "seebeck_coefficient_at_that_power_factor_microvolt_per_K": {"300 K": -131, "600 K": -135, "900 K": -136}, "gap_of_these_bands_eV": 4.98}, "ground_state": {"method": "r²SCAN", "program": "dft", "energy_above_hull_meV_per_atom": 16, "magnetic_order": "none"}, "notes_on_the_results": {"notes": ["The bands have a gap of 4.98 eV, against a gap of 4.98 eV without spin–orbit coupling.", "Within 0.3 eV of their bottom, the conduction bands have minima at Γ (one valley).", "A null Seebeck coefficient at one doping is where the Fermi level would lie over 0.5 eV beyond the gap, which wasn't calculated.", "The remaining notes are on the crystal's structure and ground state.", "The crystal lies 16 meV per atom above another structure of this formula, one from our own calculations in space group Cc."]}, "run_times": {"this_property": ["r²SCAN+SOC single point with band energies, 3 runs (16 atoms, 4×4×4 k-mesh): from 17 s (bands at 17 k-points) to 32 s (bands at 78 k-points) on 16 vCPUs (Intel Xeon), summing to 72 s.", "BoltzTraP2, band interpolation and Boltzmann transport (16 atoms, 26 bands, 89 irreducible k-points): 10 s on 4 vCPUs (AMD EPYC).", "BoltzTraP2, band interpolation and search for valleys (16 atoms, 26 bands, 89 irreducible k-points): 3 s on 4 vCPUs (AMD EPYC).", "Together these used 20 vCPU-minutes."]}}